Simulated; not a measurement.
{"material": "amorphous SiO₂/largely crystalline HfO₂ with an oxide layer of 50% Ga and 50% Zr", "family": "dipole layers between amorphous silica and largely crystalline hafnia", "design": {"dopant": "Zr", "codopant": "Ga", "share": 50}, "added_cations_1e14_per_cm2": {"Ga": 3.63, "Zr": 3.63}, "method": "Learned potentials made this structure. NEP89 quenched the two films, and PET-MAD relaxed them, and then, with every mass set to 25 u, melted the middle of the stack at 5000 K, held it at 3200 K for 4.5 ps, cooled it to 1400 K in 9 ps and then to 100 K, and relaxed it. r²SCAN at 500 eV (PAW, Γ point, dipole correction) then relaxed it for up to 12 steps, towards 0.12 eV/Å. Atoms tagged 0 stayed where the potentials put them, and those tagged 2 moved as one body. The undoped stacks' and crystalline oxides' values were calculated beforehand in the DFT code, with the same PAW files. A threshold shift is the vacuum step of a blank, which is the same stack with a layer of HfO₂, less this stack's.", "check_against_measurements": "This method missed its check: for six elements, differences between mean shifts were 0.32 V off, where 0.25 was allowed and predicting no change gives 0.44. That supports a large change's direction, and not its size. The other quantities are unchecked. No measured shift was compared for Ga. No measured shift was compared for Zr.", "limits": "There is no silicon channel, gate metal or fixed charge, and the layer was put at the interface by hand. The potentials have no explicit long-range electrostatics. PET-MAD's energies favour large dipoles more than r²SCAN's do, so it probably exaggerates differences between layers. The slab's free faces can set its gap. The melt's height is fixed by an assumed volume for each oxide, which the added thickness mostly repeats.", "note": "This is one small glass. Its step scatters from glass to glass by 0.6 to 1.2 V, depending on the layer, so only the mean of many is a prediction. A state's shares are as the DFT code divides it among the atoms, and another division would give other shares.", "zero_of_the_shifts": "The blank only adds HfO₂ to HfO₂, which should shift nothing, yet its vacuum step lies 0.26 ± 0.05 V from that of the stack with no layer, for an unknown cause. So the zero of these shifts is unsure by about that much, and those from the blank were mostly more negative than the measured ones.", "threshold_shift_of_all_cells_V": {"mean": 0.006, "standard_error": 0.062, "cells": 125, "mean_from_the_stack_with_no_layer": 0.278}, "r2SCAN": {"vacuum_step_hafnia_less_silica_eV": -1.004, "slab_gap_eV": 4.489, "highest_filled_state_shares": {"Si": 0.0, "O": 0.93, "Hf": 0.04, "Ga": 0.0, "Zr": 0.02}, "lowest_empty_state_shares": {"Si": 0.03, "O": 0.51, "Hf": 0.25, "Ga": 0.17, "Zr": 0.05}, "threshold_shift_V": -0.536, "largest_force_left_eV_per_angstrom": 0.089, "dopants": {"Ga": {"effective_coordination_number": 4.7, "oxygen_bond_angstrom": 1.943, "share_of_its_oxygens_on_Si": 0.25, "share_of_its_oxygens_on_Hf": 0.62}, "Zr": {"effective_coordination_number": 5.1, "oxygen_bond_angstrom": 2.067, "share_of_its_oxygens_on_Si": 0.12, "share_of_its_oxygens_on_Hf": 0.71}}, "Si_O_Si_bridges": 45, "oxygens_on_one_Si": 6, "O_O_bonds": 0}, "structure_from_the_learned_potentials": {"cell_angstrom": [10.5, 10.5, 29.0], "elements": "Si O Si O O O O Si Si Si O Si Si O O O O O Si O O O Si Si O O Si O O Si Si O Si O O O O O Si O O Si O O O O O Si Si O O O O Si Si O O O O O O Si Si O O O O Si O Si O O O Hf Hf O Hf Hf O Hf Hf O O O O O O O O O Hf Hf Hf O O O O O O O Hf Hf Hf Hf O O O O Hf O O O Hf O O Hf O O O O O Hf O O O O O Hf O O O O Hf O Hf Hf Hf Hf O O O O O Hf O Ga Ga Zr O O O O Ga O Zr O O Ga O Zr O O O O Zr O", "tags": "1111100100001101100111010101011000010011100001010010110000011100101110112221112112112111112221111212111212121111121222121121221211121111121112211111111111111111111111", "positions_angstrom": [[6.391, 6.819, 9.642], [0.225, 5.952, 15.74], [1.887, 4.333, 10.519], [2.255, 3.054, 11.424], [7.112, 0.242, 9.724], [4.228, 0.771, 6.009], [3.615, 0.023, 8.363], [0.09, 6.695, 10.24], [8.544, 1.323, 6.125], [1.654, 8.799, 6.629], [7.317, 7.693, 6.106], [6.32, 3.353, 6.161], [6.454, 5.418, 12.422], [6.853, 2.879, 10.198], [10.498, 6.438, 8.55], [6.369, 5.753, 10.846], [9.136, 6.662, 11.002], [3.289, 8.769, 6.46], [4.272, 9.977, 6.978], [6.943, 8.208, 10.167], [10.404, 10.449, 12.77], [7.455, 6.548, 13.026], [1.027, 1.058, 5.84], [5.614, 2.979, 9.162], [3.034, 5.487, 8.026], [4.336, 2.212, 9.864], [7.544, 6.204, 6.749], [0.85, 7.964, 10.952], [8.376, 9.32, 7.989], [5.035, 0.482, 12.661], [7.232, 2.586, 11.751], [3.107, 3.1, 7.135], [0.102, 6.146, 6.97], [7.594, 2.522, 5.576], [7.888, 10.376, 5.709], [8.694, 1.875, 11.869], [9.104, 5.886, 6.442], [1.35, 9.315, 8.171], [3.081, 1.776, 10.827], [9.662, 0.188, 10.078], [0.706, 5.319, 10.901], [2.081, 4.222, 7.67], [1.308, 1.248, 7.446], [0.946, 4.78, 6.663], [2.177, 1.953, 5.062], [9.656, 5.103, 13.189], [8.712, 1.345, 7.769], [6.835, 9.615, 10.886], [7.343, 9.203, 6.709], [6.665, 4.953, 6.168], [6.143, 1.633, 12.465], [1.139, 9.95, 5.582], [3.588, 0.996, 12.142], [4.055, 5.621, 9.238], [8.544, 0.18, 8.893], [5.803, 9.532, 7.101], [6.145, 2.661, 7.639], [0.892, 7.412, 6.321], [7.179, 6.339, 8.327], [7.184, 3.976, 12.555], [1.506, 3.7, 9.076], [9.259, 0.35, 11.689], [2.012, 0.276, 8.557], [4.918, 3.121, 5.324], [3.224, 5.286, 10.595], [10.025, 1.533, 5.48], [1.971, 0.876, 10.045], [9.032, 6.483, 12.629], [5.156, 4.496, 8.972], [3.613, 2.255, 5.835], [4.812, 7.035, 9.25], [8.041, 9.796, 11.956], [2.078, 9.567, 22.089], [9.084, 7.896, 23.219], [0.345, 5.459, 21.611], [5.596, 6.758, 17.671], [9.094, 2.595, 21.001], [5.643, 2.552, 17.221], [9.094, 4.47, 22.117], [3.918, 5.368, 17.657], [5.628, 7.706, 19.423], [7.335, 6.651, 23.347], [3.874, 3.39, 16.627], [7.342, 3.545, 20.6], [5.582, 1.504, 22.794], [3.808, 6.224, 19.607], [4.551, 0.729, 16.745], [5.716, 9.582, 18.239], [7.731, 6.022, 15.774], [3.748, 0.937, 20.745], [3.825, 0.168, 22.626], [7.326, 0.168, 22.638], [5.582, 7.904, 23.213], [3.484, 8.899, 16.082], [3.845, 3.524, 20.601], [9.074, 7.013, 17.682], [10.355, 0.841, 16.976], [3.837, 9.09, 23.929], [0.36, 8.816, 19.926], [9.085, 1.5, 22.81], [3.853, 0.132, 18.818], [0.33, 0.4, 15.033], [0.341, 0.166, 18.857], [3.845, 5.462, 21.61], [2.059, 1.302, 15.64], [2.084, 1.504, 22.792], [9.085, 4.338, 18.073], [2.073, 6.997, 21.413], [7.347, 5.391, 17.599], [2.176, 1.723, 18.76], [7.236, 0.992, 17.051], [7.345, 1.032, 20.833], [2.094, 2.564, 20.952], [5.595, 4.476, 22.106], [0.461, 3.477, 16.672], [0.324, 0.166, 22.636], [5.575, 6.996, 21.407], [3.834, 6.649, 23.35], [7.299, 3.464, 16.523], [0.33, 9.086, 23.938], [3.365, 6.054, 15.749], [7.404, 0.163, 18.999], [7.324, 9.089, 23.938], [5.437, 9.754, 11.668], [2.094, 4.474, 22.108], [0.335, 6.645, 23.356], [7.363, 6.209, 19.632], [7.35, 5.46, 21.609], [0.385, 1.011, 20.761], [5.549, 1.666, 19.061], [2.08, 9.723, 18.376], [5.584, 9.569, 22.077], [0.078, 4.155, 14.623], [0.056, 8.925, 15.818], [9.06, 2.484, 17.04], [9.08, 7.828, 19.525], [5.597, 2.596, 21.02], [2.081, 7.899, 23.218], [3.904, 8.818, 19.8], [0.302, 6.23, 19.675], [0.346, 3.546, 20.557], [9.087, 6.993, 21.411], [9.078, 9.563, 22.092], [2.091, 7.848, 19.494], [5.61, 4.317, 18.232], [3.372, 0.033, 15.239], [0.83, 8.572, 12.751], [8.794, 7.652, 15.626], [9.74, 2.227, 14.872], [7.342, 8.965, 15.706], [4.911, 0.1, 14.223], [9.069, 9.677, 18.512], [2.174, 2.716, 17.133], [5.016, 5.414, 13.123], [3.188, 5.543, 13.869], [1.869, 7.05, 17.664], [2.035, 7.142, 13.627], [6.065, 10.036, 16.378], [7.299, 8.792, 19.972], [1.897, 7.847, 15.662], [9.711, 7.718, 13.487], [2.162, 4.464, 18.188], [9.022, 1.755, 19.006], [1.896, 4.069, 13.998], [0.372, 5.38, 17.754], [1.81, 9.626, 14.144]]}, "structure_after_r2SCAN": {"cell_angstrom": [10.5, 10.5, 29.0], "elements": "Si O Si O O O O Si Si Si O Si Si O O O O O Si O O O Si Si O O Si O O Si Si O Si O O O O O Si O O Si O O O O O Si Si O O O O Si Si O O O O O O Si Si O O O O Si O Si O O O Hf Hf O Hf Hf O Hf Hf O O O O O O O O O Hf Hf Hf O O O O O O O Hf Hf Hf Hf O O O O Hf O O O Hf O O Hf O O O O O Hf O O O O O Hf O O O O Hf O Hf Hf Hf Hf O O O O O Hf O Ga Ga Zr O O O O Ga O Zr O O Ga O Zr O O O O Zr O", "tags": "1111100100001101100111010101011000010011100001010010110000011100101110112221112112112111112221111212111212121111121222121121221211121111121112211111111111111111111111", "positions_angstrom": [[6.39, 6.825, 9.633], [0.21, 5.991, 15.483], [1.862, 4.333, 10.505], [2.217, 3.042, 11.392], [7.103, 0.262, 9.69], [4.228, 0.771, 6.009], [3.615, 0.023, 8.363], [0.116, 6.736, 10.179], [8.544, 1.323, 6.125], [1.654, 8.799, 6.629], [7.317, 7.693, 6.106], [6.32, 3.353, 6.161], [6.487, 5.462, 12.388], [6.833, 2.898, 10.194], [10.498, 6.438, 8.55], [6.399, 5.729, 10.8], [9.135, 6.74, 10.858], [3.289, 8.769, 6.46], [4.272, 9.977, 6.978], [6.926, 8.222, 10.15], [10.399, 10.492, 12.667], [7.464, 6.656, 12.896], [1.027, 1.058, 5.84], [5.604, 2.983, 9.155], [3.034, 5.487, 8.026], [4.324, 2.213, 9.854], [7.544, 6.204, 6.749], [0.889, 8.016, 10.819], [8.376, 9.32, 7.989], [5.075, 0.51, 12.614], [7.244, 2.633, 11.738], [3.107, 3.1, 7.135], [0.102, 6.146, 6.97], [7.594, 2.522, 5.576], [7.888, 10.376, 5.709], [8.705, 1.925, 11.792], [9.104, 5.886, 6.442], [1.35, 9.315, 8.171], [3.077, 1.781, 10.823], [9.672, 0.192, 10.048], [0.721, 5.366, 10.869], [2.081, 4.222, 7.67], [1.308, 1.248, 7.446], [0.946, 4.78, 6.663], [2.177, 1.953, 5.062], [9.616, 5.159, 12.985], [8.712, 1.345, 7.769], [6.822, 9.634, 10.844], [7.343, 9.203, 6.709], [6.665, 4.953, 6.168], [6.184, 1.658, 12.475], [1.139, 9.95, 5.582], [3.621, 1.064, 12.165], [4.052, 5.618, 9.242], [8.544, 0.18, 8.893], [5.803, 9.532, 7.101], [6.145, 2.661, 7.639], [0.892, 7.412, 6.321], [7.179, 6.339, 8.327], [7.191, 4.011, 12.556], [1.488, 3.7, 9.064], [9.235, 0.393, 11.632], [2.012, 0.276, 8.557], [4.918, 3.121, 5.324], [3.226, 5.258, 10.602], [10.025, 1.533, 5.48], [1.983, 0.85, 10.057], [9.03, 6.563, 12.472], [5.144, 4.495, 8.954], [3.613, 2.255, 5.835], [4.802, 7.033, 9.268], [8.013, 9.852, 11.92], [2.023, 9.588, 21.768], [9.029, 7.916, 22.898], [0.29, 5.48, 21.29], [5.543, 6.778, 17.35], [9.037, 2.616, 20.686], [5.578, 2.599, 16.922], [9.038, 4.49, 21.796], [3.879, 5.395, 17.381], [5.567, 7.739, 19.097], [7.28, 6.671, 23.026], [3.825, 3.462, 16.318], [7.286, 3.571, 20.285], [5.527, 1.524, 22.472], [3.764, 6.266, 19.298], [4.444, 0.816, 16.517], [5.661, 9.605, 17.886], [7.714, 6.072, 15.491], [3.699, 0.969, 20.433], [3.77, 0.189, 22.305], [7.271, 0.188, 22.317], [5.526, 7.925, 22.892], [3.47, 8.944, 15.895], [3.792, 3.555, 20.281], [9.052, 7.046, 17.397], [10.283, 0.889, 16.705], [3.781, 9.111, 23.608], [0.288, 8.859, 19.637], [9.03, 1.52, 22.488], [3.792, 0.171, 18.505], [0.304, 0.459, 14.804], [0.261, 0.196, 18.566], [3.79, 5.483, 21.288], [2.012, 1.386, 15.39], [2.028, 1.524, 22.47], [9.029, 4.369, 17.766], [2.018, 7.017, 21.092], [7.295, 5.417, 17.29], [2.128, 1.773, 18.47], [7.152, 1.035, 16.712], [7.293, 1.049, 20.514], [2.04, 2.594, 20.632], [5.54, 4.497, 21.785], [0.412, 3.516, 16.416], [0.268, 0.186, 22.315], [5.52, 7.016, 21.086], [3.779, 6.669, 23.029], [7.23, 3.517, 16.218], [0.275, 9.106, 23.617], [3.299, 6.118, 15.501], [7.328, 0.192, 18.668], [7.269, 9.109, 23.617], [5.412, 9.798, 11.594], [2.039, 4.494, 21.787], [0.28, 6.665, 23.035], [7.311, 6.249, 19.313], [7.294, 5.481, 21.288], [0.315, 1.047, 20.45], [5.511, 1.699, 18.76], [2.007, 9.769, 18.092], [5.528, 9.589, 21.756], [0.06, 4.207, 14.397], [0.061, 8.975, 15.574], [8.986, 2.53, 16.737], [9.01, 7.872, 19.226], [5.542, 2.617, 20.707], [2.025, 7.92, 22.897], [3.86, 8.86, 19.486], [0.247, 6.268, 19.381], [0.289, 3.576, 20.231], [9.032, 7.013, 21.09], [9.023, 9.584, 21.771], [2.031, 7.91, 19.21], [5.558, 4.34, 17.954], [3.302, 0.079, 15.058], [0.884, 8.614, 12.595], [8.78, 7.714, 15.384], [9.698, 2.278, 14.615], [7.343, 9.018, 15.433], [4.972, 0.05, 14.163], [9.002, 9.706, 18.202], [2.136, 2.778, 16.858], [5.048, 5.466, 13.068], [3.16, 5.612, 13.632], [1.808, 7.092, 17.402], [2.038, 7.23, 13.403], [5.994, 10.077, 16.013], [7.222, 8.837, 19.663], [1.888, 7.899, 15.458], [9.743, 7.783, 13.297], [2.118, 4.505, 17.911], [8.944, 1.784, 18.694], [1.867, 4.142, 13.763], [0.32, 5.412, 17.486], [1.855, 9.708, 13.942]]}, "run_times": ["melt and quench of 2 cells with the learned potential PET-MAD, 64 runs (166 atoms): 2,154 to 4,766 s each on 4 vCPUs (AMD EPYC, Intel Xeon).", "r²SCAN relaxation, 128 runs (166 atoms): 99 to 749 s each on 16 vCPUs (AMD EPYC, Intel Xeon).", "HSE06 single point, 4 runs (166 atoms): 464 to 892 s each on 16 vCPUs (AMD EPYC, Intel Xeon)."]}